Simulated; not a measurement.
{"formula": "TbMg", "space_group": "Pm-3m", "property": "plasma frequency and Fermi velocity", "method": {"name": "r²SCAN", "program": "Our DFT code and BoltzTraP2 26.3.1", "known_error": "In our tests on 28 metals, its plasma frequencies missed the measured ones by 13% in the median and were mostly too high, most of all in the magnets Fe and FeSn, at 1.7 and 2.6 times the measured."}, "notes": ["BoltzTraP2 interpolated the bands from 819 irreducible k-points. The sums over the Fermi surface are at 300 K, without spin–orbit coupling. The plasma frequency is Drude's, unscreened. All electrons are taken to have one mean free path λ, which isn't calculated. Correlations that make electrons heavier are left out.", "The remaining notes are on the crystal's structure and ground state.", "Tb is calculated as trivalent, with its 4f electrons held in the core, so their moment and levels are left out. Its PAW file is pslibrary's, regenerated with an added f projector that was set by agreement with VASP."], "caution": "The crystal's structure or ground state is in some doubt; see the notes after the results.", "values": {"plasma_frequency_eV": 3.86, "rms_fermi_velocity_1e5_m_per_s": 3.39, "resistivity_times_mean_free_path_1e-16_ohm_m2": 12.0}, "structure": {"cell": {"a": 3.802}, "sites": [["Tb", "1a", 0, 0, 0], ["Mg", "1b", 0.5, 0.5, 0.5]], "relaxed_in": "r²SCAN", "starting_structure": "a measured one from the Crystallography Open Database"}, "ground_state": {"method": "r²SCAN", "program": "our DFT code", "energy_above_hull_meV_per_atom": 0, "magnetic_order_without_4f_moments": "none"}, "notes_on_the_results": {"notes": ["On their own k-mesh, these sums have 1.36 states per eV and atom at the Fermi level.", "The remaining notes are on the crystal's structure and ground state.", "Learned potentials relaxed some other structures of this formula and put them higher, and DFT didn't calculate them, so one may still be lower."]}, "run_times": {"this_property": ["Our DFT code, r²SCAN single point with band energies, 7 runs (2 atoms, 864 k-points): from 5 s (bands at 60 k-points) to 9 s (bands at 819 k-points) on 4 vCPUs (AMD EPYC), summing to 48 s.", "BoltzTraP2, band interpolation and Boltzmann transport, 4 runs (2 atoms, 3 bands): from 3 s (60 irreducible k-points) to 10 s (819 irreducible k-points) on 4 vCPUs (Intel Xeon), summing to 22 s.", "Together these used 4.7 vCPU-minutes."]}}